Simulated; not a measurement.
{"formula": "Sb4Se3", "space_group": "R-3m", "property": "plasma frequency and Fermi velocity", "method": {"name": "r²SCAN+rVV10", "program": "The DFT code and BoltzTraP2 26.3.1", "known_error": "In our tests on 28 metals, its plasma frequencies missed the measured ones by 13% in the median and were mostly too high, most of all in the magnets Fe and FeSn, at 1.7 and 2.6 times the measured."}, "caution": "Some of these results are doubtful; see the notes after them.", "values": {"plasma_frequency_eV": null, "rms_fermi_velocity_1e5_m_per_s": null, "resistivity_times_mean_free_path_1e-16_ohm_m2": null}, "structure": {"cell": {"a": 4.12, "c": 40.619}, "sites": [["Sb", "6c", 0, 0, 0.147], ["Sb", "6c", 0, 0, 0.2885], ["Se", "3a", 0, 0, 0], ["Se", "6c", 0, 0, 0.4153]], "relaxed_in": "r²SCAN+rVV10", "starting_structure": "a calculated one from the Alexandria database"}, "ground_state": {"method": "r²SCAN+rVV10", "program": "dft", "energy_above_hull_meV_per_atom": 21, "magnetic_order": "none"}, "notes_on_the_results": {"notes": ["BoltzTraP2 interpolated the bands from 1909 irreducible k-points. The sums over the Fermi surface are at 300 K, without spin–orbit coupling. The plasma frequency is Drude's, unscreened. All electrons are taken to have one mean free path λ, which isn't calculated. Correlations that make electrons heavier are left out. The figures below failed a check, so they are only a guide, and aren't given as values.", "The plasma frequency is 0.90 eV in the ab plane and 0.67 along c, with a root mean square of 0.83. The root-mean-square velocity is 5.50 × 10⁵ m/s.", "The resistivity times λ is 350 × 10⁻¹⁶ Ω m² in the ab plane and 614 along c, with a harmonic mean of 408.", "These figures aren't settled: between the two densest k-meshes that were used, the lowest, the middle and the highest plasma frequency differ by 0.11, 0.15 and 0.15 eV, and their root mean square by 16%.", "These figures fail our check of the slopes at some points, where the interpolated ones are about 9% too shallow.", "The remaining notes are on the crystal's structure and ground state.", "The ground state's bands, in r²SCAN+rVV10, touch or overlap only slightly, and that functional can close a real gap."]}, "run_times": {"this_property": ["r²SCAN+rVV10 single point with band energies (7 atoms, 128 k-points, bands at 49 k-points): 12 s on 4 vCPUs (AMD EPYC).", "r²SCAN+rVV10 single point with band energies, 8 runs (7 atoms, 128 k-points): from 11 s (bands at 111 k-points) to 82 s (bands at 1,909 k-points) on 16 vCPUs, summing to 3.3 min.", "BoltzTraP2, band interpolation and Boltzmann transport, 5 runs (7 atoms, 3 bands): from 2 s (49 irreducible k-points) to 18 s (1,909 irreducible k-points) on 4 vCPUs (Intel Xeon), summing to 31 s.", "Together these used 56 vCPU-minutes."]}}